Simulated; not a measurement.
{"material": "amorphous Al₅₄Hf₂₅La₂₁ oxide", "family": "amorphous high-κ oxides", "design": {"base": "Al", "second": "Hf", "second_percent": 25, "third": "La", "third_percent": 21, "fourth": null, "fourth_percent": 0, "nitrogen": 0}, "nominal_atomic_percent": {"Al": 20.57, "Hf": 9.52, "La": 8.0, "O": 61.9}, "method": "One cell of this glass, which learned potentials quenched from the melt and DFT then relaxed. One cell's values scatter about the glass's. Springs kept the hot anions from pairing. So fast a quench leaves more disorder than a real glass has, and the composition may really crystallise or unmix. VASP then calculated the cells in r²SCAN+rVV10 at one k-point, without spin. A cell counts as relaxed if no force is over 0.15 eV/Å. A learned potential proposes how the ions follow a strain or a field, and directions in which it slides are pinned. That can leave one cell's modulus a fifth too high. The moduli are Voigt's averages, an upper bound. Neighbours are counted within 1.32 times the cation's usual distance to its three nearest anions, and their means are over the cations. The mean bond length averages each kind of bond's median. The formation energy is from the elements' crystals and molecules, whose runs had their own cutoff and k-meshes, with no correction. The electrons' responses are plain r²SCAN's. The spectrum is of independent electrons on a finer mesh, with the empty bands raised by HSE06's shift. Tauc's line is fitted where α is 30,000 to 200,000 per cm, and no gap is given where it ends well below the cells' lowest transitions. The index is at 633 nm, from ε∞ in a finite field, with that spectrum's dispersion.", "check_against_measurements": {"summary": "Against measurements on dense films and bulk glasses of oxides and oxynitrides, this method's mean error, and its root-mean-square error in a change, were: density 1% low and 5% (45 cases); Young's modulus 18% low and 21% (29 cases); index 1% high and 3% (34 cases); dielectric constant κ 3% low and 37% (76 cases); Tauc gap 13% low and 23% (31 cases, and 1 with no value). Over amorphous materials of all sorts, they were 1% high and 2% for 50 bond lengths, and 1% high and 13% for 53 coordination numbers. No formation energy or thermal conductivity was compared.", "properties": {"density": {"bar": "met", "least_change_taken_as_resolved": "12%"}, "Young's modulus": {"bar": "missed, with an error in a change of 21% (23% among films), against a bar of 11% and 64% for predicting no change", "least_change_taken_as_resolved": "26%"}, "refractive index": {"bar": "missed, with an error in a change of 4.1% among films, against a bar of 3.5% and 19% for predicting no change", "least_change_taken_as_resolved": "7%"}, "dielectric constant κ": {"bar": "missed, with an error in a change of 37% (45% among films), against a bar of 15% and 90% for predicting no change", "least_change_taken_as_resolved": "57%"}, "Tauc gap": {"bar": "missed, with an error in a change of 23%, against a bar of 9% and 39% for predicting no change", "least_change_taken_as_resolved": "26%"}, "mean bond length": {"bar": "missed, with an error in a change of 2.7% among films, against a bar of 2% and 22% for predicting no change", "least_change_taken_as_resolved": "4%"}, "mean coordination number": {"bar": "missed, with an error in a change of 13% (15% among films), against a bar of 10% and 69% for predicting no change", "least_change_taken_as_resolved": "17%"}}}, "atoms_in_the_cell": {"Al": 20, "Hf": 9, "La": 8, "O": 60}, "density_g_per_cm3": 5.615, "youngs_modulus_gpa": 123.452, "mean_coordination": 5.568, "mean_bond_length_angstrom": 2.1, "formation_energy_ev_per_atom": -3.458, "static_dielectric_constant": 14.893, "refractive_index": 1.868, "tauc_gap_ev": 5.763, "bulk_modulus_gpa": 84.435, "shear_modulus_gpa": 49.133, "electronic_dielectric_constant": 3.414, "hse06_gap_between_levels_at_gamma_ev": 5.365, "failures": [], "structure_from_the_learned_potential": {"cubic_cell_side_angstrom": 10.785, "positions_angstrom": {"Al": [[7.823, 6.004, 6.456], [2.947, 9.074, 0.392], [6.573, 3.257, 5.304], [10.332, 4.482, 6.922], [0.508, 0.714, 4.685], [6.216, 7.713, 8.664], [7.327, 2.265, 0.115], [1.465, 6.608, 5.714], [7.234, 0.068, 8.41], [10.76, 8.5, 0.57], [10.248, 1.538, 7.843], [9.542, 0.401, 1.946], [3.248, 7.397, 8.171], [10.275, 2.569, 10.322], [6.538, 0.58, 2.647], [1.668, 3.794, 1.383], [4.158, 10.025, 8.673], [5.955, 3.547, 2.093], [3.793, 1.673, 6.475], [4.953, 8.85, 2.572]], "Hf": [[6.847, 6.155, 3.142], [10.241, 5.799, 0.977], [3.44, 6.255, 3.018], [4.497, 2.043, 9.678], [1.182, 3.987, 4.636], [2.097, 3.913, 8.41], [8.466, 0.416, 5.664], [1.659, 0.765, 0.116], [2.655, 9.125, 5.448]], "La": [[10.349, 8.084, 3.989], [3.38, 0.931, 3.195], [4.413, 5.044, 6.33], [9.698, 8.275, 7.837], [9.05, 3.306, 3.3], [7.345, 9.114, 0.385], [4.538, 5.733, 10.472], [6.446, 8.734, 5.341]], "O": [[5.443, 10.301, 1.74], [10.769, 3.271, 8.153], [5.835, 9.452, 8.85], [2.432, 10.33, 1.624], [3.53, 10.781, 10.177], [9.662, 9.482, 1.542], [6.552, 8.065, 2.56], [0.498, 7.259, 1.751], [0.472, 4.206, 2.644], [3.049, 6.985, 6.407], [9.855, 7.265, 10.413], [5.515, 1.99, 2.842], [1.177, 9.944, 4.279], [1.44, 2.072, 4.131], [10.139, 3.563, 5.462], [0.407, 4.08, 0.056], [6.775, 4.621, 6.433], [6.709, 4.18, 3.781], [2.605, 2.993, 6.707], [3.001, 4.757, 4.305], [4.925, 6.685, 8.108], [1.207, 9.362, 10.508], [2.754, 5.168, 1.365], [4.384, 0.923, 7.956], [7.856, 0.784, 1.424], [4.261, 3.793, 8.703], [2.407, 2.217, 1.437], [3.094, 0.37, 5.565], [5.081, 6.556, 4.237], [1.23, 5.061, 6.682], [8.992, 9.19, 5.688], [4.322, 9.311, 4.151], [5.514, 3.055, 0.327], [3.8, 7.907, 1.626], [3.57, 8.16, 9.79], [5.356, 5.269, 1.936], [2.239, 7.471, 4.112], [9.78, 0.756, 3.677], [10.576, 1.522, 1.055], [2.422, 2.366, 9.721], [8.72, 5.839, 2.191], [0.242, 5.954, 4.591], [7.872, 6.682, 4.818], [8.561, 1.125, 7.665], [9.347, 5.832, 7.275], [7.363, 7.482, 7.355], [6.482, 1.14, 9.706], [6.519, 7.15, 10.286], [7.189, 10.531, 4.022], [7.872, 2.206, 5.009], [10.607, 0.774, 6.289], [0.153, 1.099, 9.41], [5.003, 2.66, 5.68], [2.521, 5.824, 8.881], [8.387, 9.647, 9.167], [8.658, 2.85, 9.985], [7.629, 3.337, 1.542], [6.801, 10.544, 6.679], [3.253, 9.147, 7.465], [0.753, 8.144, 6.262]]}}, "structure_relaxed_by_dft": {"cubic_cell_side_angstrom": 10.764, "positions_angstrom": {"Al": [[7.808, 5.982, 6.453], [2.937, 9.065, 0.412], [6.563, 3.234, 5.29], [10.303, 4.454, 6.91], [0.513, 0.713, 4.67], [6.216, 7.701, 8.658], [7.297, 2.297, 0.103], [1.479, 6.586, 5.705], [7.208, 0.062, 8.394], [10.754, 8.48, 0.552], [10.22, 1.516, 7.822], [9.532, 0.391, 1.931], [3.245, 7.393, 8.152], [10.252, 2.58, 10.262], [6.524, 0.58, 2.648], [1.672, 3.781, 1.357], [4.146, 9.975, 8.705], [5.929, 3.552, 2.097], [3.78, 1.657, 6.479], [4.947, 8.831, 2.567]], "Hf": [[6.874, 6.131, 3.125], [10.263, 5.775, 0.983], [3.451, 6.243, 3.025], [4.468, 2.028, 9.671], [1.147, 4.002, 4.598], [2.071, 3.919, 8.416], [8.447, 0.392, 5.651], [1.637, 0.763, 0.107], [2.645, 9.107, 5.436]], "La": [[10.329, 8.061, 3.965], [3.368, 0.928, 3.188], [4.4, 5.007, 6.343], [9.706, 8.228, 7.844], [9.028, 3.215, 3.244], [7.322, 9.112, 0.39], [4.535, 5.704, 10.449], [6.434, 8.699, 5.324]], "O": [[5.431, 10.284, 1.732], [10.74, 3.248, 8.147], [5.84, 9.438, 8.849], [2.399, 10.302, 1.633], [3.532, 0.025, 10.193], [9.643, 9.458, 1.517], [6.541, 8.044, 2.568], [0.537, 7.255, 1.731], [0.453, 4.226, 2.594], [3.063, 6.96, 6.392], [9.872, 7.234, 10.377], [5.504, 1.99, 2.844], [1.164, 9.916, 4.273], [1.408, 2.082, 4.083], [10.1, 3.563, 5.436], [0.436, 4.071, 0.015], [6.766, 4.592, 6.431], [6.695, 4.167, 3.775], [2.615, 2.987, 6.729], [2.981, 4.754, 4.309], [4.919, 6.675, 8.108], [1.212, 9.359, 10.472], [2.749, 5.159, 1.362], [4.372, 0.907, 7.958], [7.852, 0.831, 1.451], [4.217, 3.813, 8.732], [2.424, 2.214, 1.414], [3.05, 0.386, 5.545], [5.082, 6.551, 4.243], [1.221, 5.038, 6.668], [8.979, 9.158, 5.669], [4.305, 9.3, 4.137], [5.487, 3.055, 0.336], [3.792, 7.889, 1.617], [3.581, 8.222, 9.749], [5.327, 5.267, 1.955], [2.236, 7.453, 4.113], [9.762, 0.727, 3.662], [10.544, 1.544, 1.054], [2.387, 2.34, 9.683], [8.738, 5.881, 2.195], [0.252, 5.946, 4.576], [7.863, 6.654, 4.813], [8.535, 1.108, 7.648], [9.335, 5.815, 7.267], [7.339, 7.455, 7.341], [6.47, 1.141, 9.695], [6.509, 7.144, 10.287], [7.177, 10.491, 4.006], [7.857, 2.182, 4.973], [10.58, 0.783, 6.265], [0.131, 1.076, 9.393], [4.998, 2.634, 5.682], [2.481, 5.856, 8.877], [8.377, 9.622, 9.153], [8.631, 2.874, 9.951], [7.599, 3.398, 1.517], [6.775, 10.523, 6.662], [3.278, 9.137, 7.434], [0.772, 8.116, 6.277]]}}, "run_times": ["melt and quench on the learned potential PET-MAD-S 1.6 (with VASP's single points, to correct its pressure), 6 runs (97 to 100 atoms): 6,725 to 9,910 s each on 4 vCPUs (AMD EPYC).", "r²SCAN+rVV10 relaxation in VASP, 6 runs (97 to 100 atoms): 473 to 850 s each on 16 vCPUs (AMD EPYC, Intel Xeon).", "r²SCAN response to a field in VASP, 4 runs (97 to 100 atoms): 1,318 to 2,296 s each on 16 vCPUs (AMD EPYC, Intel Xeon).", "r²SCAN+rVV10 force constants in VASP, 4 runs (97 to 100 atoms): 738 to 1,584 s each on 16 vCPUs (AMD EPYC).", "r²SCAN+rVV10 elastic constants in VASP, 6 runs (97 to 100 atoms): 1,254 to 2,341 s each on 16 vCPUs (AMD EPYC, Intel Xeon).", "HSE06 levels in VASP, 4 runs (97 to 100 atoms): 268 to 291 s each on 16 vCPUs (AMD EPYC, Intel Xeon).", "r²SCAN optical spectrum in VASP, 4 runs (97 to 100 atoms): 588 to 1,037 s each on 16 vCPUs (AMD EPYC)."]}